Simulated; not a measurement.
{"formula": "CsGeVCl6", "space_group": "P312", "property": "band gap", "method": {"name": "HSE06, without phonons or spin–orbit coupling", "program": "dft", "known_error": "In our tests on 44 magnetic insulators of 3d metals, HSE06 missed the measured gap, mostly an edge of absorption, by 0.7 eV on average, and was usually too wide."}, "notes": ["HSE06's band edges were sought on its k-mesh, at points where the ground state's bands lie at or near their edges, and where its own levels pointed to a narrower gap. So a place that symmetry doesn't fix is usually taken from those bands, and is only rough.", "HSE06 can hold up moments and open a false gap in a compound that is really a metal, as many with one d electron or a mixed valence are.", "Coordinates of k are in the reciprocal axes of the conventional cell.", "The remaining notes are on the crystal's structure and ground state.", "r²SCAN+U+rVV10 can choose the wrong magnetic order, or give one to a crystal that really has none."], "caution": "The crystal's structure or ground state is in some doubt; see the notes after the results.", "structure": {"cell": {"a": 6.552, "c": 7.679}, "sites": [["Cs", "1a", 0, 0, 0], ["Ge", "1d", "1/3", "2/3", 0.5], ["V", "1f", "2/3", "1/3", 0.5], ["Cl", "6l", 0.3768, 0.0276, 0.6814]], "relaxed_in": "r²SCAN+U+rVV10 (U = 1 eV on V)", "starting_structure": "a calculated one from the Alexandria database"}, "values": {"band_gap_eV": 1.97, "gap_type": "direct", "valence_top_at": "near k = (0.67, −0.33, 0.21)", "conduction_bottom_at": "near k = (0.67, −0.33, 0.21)", "least_direct_gap_eV": 1.97, "sizes_of_the_largest_moments_within_atomic_spheres_μB": {"V": 1.76}}, "ground_state": {"method": "r²SCAN+U+rVV10", "program": "dft", "energy_above_hull_meV_per_atom": 88, "band_gap_eV": 0.81, "magnetic_order": "ferromagnetic", "kind_of_order_is_decided_in_this_method": false}, "notes_on_the_results": {"notes": ["Both edges belong to the majority spin.", "The conduction bands are as low at a point near k = (0.65, −0.31, 0.04), to within 0.01 eV.", "The remaining notes are on the crystal's structure and ground state.", "The magnetic order is undecided, since the lowest states are too close to rank with confidence."]}, "run_times": {"this_property": ["HSE06 single point with band energies (9 atoms, 24 k-points, bands at 3 k-points, spin-polarised): 1.7 min on 16 vCPUs (Intel Xeon)."]}}